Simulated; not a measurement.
{"formula": "Ta2Se", "space_group": "P4/nmm", "property": "vacancy", "of": {"defect": "Se vacancy", "charge": 0}, "method": {"name": "r²SCAN+rVV10 supercell, relaxed in a fixed cell", "program": "dft", "known_error": "In 25 pure metals the vacancy's energy was 0.3 eV from the measured one on average and up to 1.1 eV off; no alloy or metallic compound was checked, and of magnetic compounds only two oxides, whose O vacancies were 0.3 and 0.9 eV too high."}, "notes": ["It is in a supercell of 48 atoms that repeats every 9.5 Å.", "In the compound the chemical potential of Se is at most its element's, and wherever it is lower, the vacancy costs less by as much.", "The values leave out spin–orbit coupling."], "caution": "The crystal's structure or ground state is in some doubt; see the notes after the results.", "structure": {"origin_choice": 2, "cell": {"a": 3.367, "c": 9.984}, "sites": [["Ta", "2c", 0.25, 0.25, 0.0763], ["Ta", "2c", 0.25, 0.25, 0.7605], ["Se", "2c", 0.25, 0.25, 0.3605]], "relaxed_in": "r²SCAN+rVV10", "starting_structure": "a measured one from the Crystallography Open Database"}, "values": {"formation_energy_with_its_atom_put_in_its_element_eV": 2.73, "the_same_with_no_atom_moved_eV": 2.93, "element_as": "trigonal Se (space group P3_121)", "change_of_net_moment_muB": 0.0}, "ground_state": {"method": "r²SCAN+rVV10", "program": "dft", "energy_above_hull_meV_per_atom": 0, "magnetic_order": "none"}, "notes_on_the_results": {"notes": ["Relaxing moves the nearest atoms: 5 Ta by 0.01 Å inwards on average.", "A learned potential (PET-OMat) gave DFT its first guess, and found no other low minimum by pushing the atoms around this vacancy.", "The remaining notes are on the crystal's structure and ground state.", "Learned potentials relaxed some other structures of this formula and put them higher, and DFT didn't calculate them, so one may still be lower."]}, "run_times": {"this_property": ["The learned potential PET-OMat, relaxations of a supercell with a vacancy (47 atoms, 1 defect position): 23 s on 16 vCPUs (Intel Xeon).", "r²SCAN+rVV10 relaxation in a fixed cell, 2 runs (3×3×3 k-mesh): 2.2 min (48 atoms, 4 steps) and 2.5 min (47 atoms, 5 steps) on 16 vCPUs (AMD EPYC).", "r²SCAN+rVV10 single point, 4 runs (47 atoms): from 28 s (3×3×3 k-mesh) to 3.0 min (3×3×3 k-mesh, spin-polarised) on 16 vCPUs, summing to 7.6 min.", "r²SCAN+rVV10 single point, 2 runs (6 atoms): 5 s (216 k-points) and 21 s (1,200 k-points) on 4 vCPUs.", "Together these used 3.4 vCPU-hours.", "Its runs, timed or not, include those on the perfect crystal, but not any shared ones behind its element's energy."]}}